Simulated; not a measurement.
{"formula": "C14H13PS", "space_group": "P2_1", "property": "refractive index and optical absorption", "method": {"name": "r²SCAN+rVV10 by independent particles, moved to HSE06's gap, without excitons, local fields, phonons or spin–orbit coupling", "program": "dft", "known_error": "In our tests on three crystals of molecules or rare-gas atoms the refractive index was 6 to 9% too high, partly because their relaxed cells are denser than the measured ones."}, "notes": ["Local fields, which are strong in a molecule or a molecular ion, would lower the index most along its bonds, and can halve the birefringence.", "The onsets rest on HSE06's gap, which is too narrow in such crystals, and leave out excitons, which lower a real edge and so take back much of that error, or reverse it. In our two tests, that gap lay 0.3 and 0.4 eV above the measured edge of absorption.", "The remaining notes are on the crystal's structure and ground state.", "In a crystal of molecules, the gap in r²SCAN+rVV10 was typically 35 to 45% narrower than by G₀W₀ in our tests."], "values": {"refractive_index_at_long_wavelengths": 1.83, "electronic_permittivity": 3.37, "refractive_index_at_589_nm": 1.89, "refractive_index_at_589_nm_by_polarisation": {"at 39° from a": 1.79, "along b": 1.93, "at 14° from c": 1.94}, "birefringence_at_long_wavelengths": 0.138, "birefringence_at_589_nm": 0.155, "abbe_number": 23, "onset_of_direct_absorption_at_1_per_μm_eV": 4.24, "onset_above_band_gap_eV": 0.03, "onset_of_direct_absorption_at_10_per_μm_eV": 4.51, "direct_absorption_at_589_nm_per_μm": 0, "efficiency_of_an_ideal_solar_cell_0.5_μm_thick_by_direct_absorption_percent": 0.0}, "structure": {"cell": {"a": 8.244, "b": 9.033, "c": 8.739, "beta": 115.53}, "sites": [["C", "2a", 0.0195, 0, 0.2711], ["C", "2a", 0.0309, 0.0043, 0.9361], ["C", "2a", 0.0394, 0.0934, 0.4049], ["C", "2a", 0.0771, 0.5811, 0.5185], ["C", "2a", 0.1162, 0.3929, 0.7845], ["C", "2a", 0.1534, 0.9187, 0.8754], ["C", "2a", 0.2125, 0.4751, 0.5744], ["C", "2a", 0.2317, 0.3809, 0.7074], ["C", "2a", 0.2598, 0.8103, 0.0136], ["C", "2a", 0.2734, 0.8457, 0.1748], ["C", "2a", 0.3386, 0.6806, -0.0077], ["C", "2a", 0.3629, 0.7536, 0.3137], ["C", "2a", 0.4228, 0.5856, 0.1295], ["C", "2a", 0.4359, 0.6218, 0.2895], ["H", "2a", -0.0116, 0.1125, 0.8775], ["H", "2a", 0.0621, 0.6555, 0.4159], ["H", "2a", 0.0891, 0.4386, 0.0881], ["H", "2a", 0.0746, 0.8618, 0.7559], ["H", "2a", 0.1369, 0.3217, 0.8915], ["H", "2a", 0.1445, 0.1765, 0.4464], ["H", "2a", 0.2436, 0.9953, 0.8524], ["H", "2a", 0.3038, 0.4656, 0.5153], ["H", "2a", 0.3381, 0.2992, 0.7524], ["H", "2a", 0.3315, 0.6521, 0.869], ["H", "2a", 0.3745, 0.7819, 0.4387], ["H", "2a", 0.4758, 0.4808, 0.1106], ["H", "2a", 0.5038, 0.5481, 0.3962], ["P", "2a", 0.1638, 0.0205, 0.1647], ["S", "2a", 0.3233, 0.1934, 0.2386]], "relaxed_in": "r²SCAN+rVV10", "starting_structure": "a measured one from the Crystallography Open Database"}, "ground_state": {"method": "r²SCAN+rVV10", "program": "dft", "energy_above_hull_meV_per_atom": 120, "magnetic_order": "none"}, "notes_on_the_results": {"notes": ["Every transition is moved up by 0.80 eV, which makes the least direct gap 4.21 eV, as in HSE06. That is also its band gap.", "The transition across r²SCAN+rVV10's least direct gap, at Γ, is weak: its Kane energy 2|p|²/m is 0.11 eV, as a mean over polarisations. The first transition at that point whose mean Kane energy is 1 eV or more lies 1.18 eV higher.", "Some polarisation reaches 1 per μm at 4.21 eV, and at 4.33 eV all of them do, a spread of 0.12 eV. The first polarisation lies along a and the last nearly perpendicular to the ab plane, 84° apart.", "Up to 11 eV, the mean ε₂, smoothed by 0.1 eV, has peaks of 1.4 at 4.7 eV, 6.8 at 5.8 eV, 2.7 at 7.4 eV and 2.2 at 9.3 eV."]}, "run_times": {"this_property": ["HSE06 single point with band energies (58 atoms, 8 k-points, bands at 5 k-points): 35 s on 16 vCPUs (AMD EPYC).", "r²SCAN+rVV10 single point with independent-particle optics (58 atoms, 36 k-points, 222 bands, k·p interpolation between the k-points): 50 s on 16 vCPUs (AMD EPYC).", "r²SCAN+rVV10 single point with independent-particle optics (58 atoms, 36 k-points, 1 k-point for the optics, 82 empty bands): 26 s on 16 vCPUs (AMD EPYC).", "Together these used 30 vCPU-minutes."]}}